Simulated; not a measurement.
{"formula": "MgV3I8", "space_group": "C2/m", "property": "magnetic ground state among collinear orders", "method": {"name": "r²SCAN+U+rVV10 (U = 1 eV on V)", "program": "dft", "known_error": "On oxides and halides with a U in our tests, it told rightly whether a magnet has a net moment or is an antiferromagnet in 158 of 184, missed measured ordered moments by 0.3 μB on average, and gave an order to 10 of 11 that really have none. Its competing phases and elements may have used any of our builds. Put on one zero, their energies agreed within 0.13 meV per atom in nine of ten, but about one magnetic run in fifty ended in another state."}, "notes": ["The moments are spins alone, and a site's is that within a sphere whose radius is about 0.4 of its atom's shortest bond.", "A label such as V1 counts that element's sites, in the structure's order.", "The values with spin–orbit coupling rest on a further run, with no atom moved and the spins started along c. All the others leave it out.", "In our tests on five chlorides and bromides, the gap in r²SCAN with a U was up to 1.5 eV too narrow."], "caution": "Some of these results are doubtful; see the notes after them.", "values": {"magnetic_order": "antiferromagnetic", "kind_of_order_is_decided_in_this_method": false, "net_moment_μB_per_formula_unit": 0.0, "site_moments_μB": {"V1": [2.69, -2.69], "V2": [2.7, -2.7], "I2": 0.0}, "with_spin_orbit": {"sizes_of_spin_moments_μB": {"V": 2.7}}, "without_it_on_the_same_k_points": {"sizes_of_spin_moments_μB": {"V": 2.7}}, "list_of_orders": [{"order": "spins opposed in none of the V–V pairs at 4.11 Å, none at 7.12 Å and all at 7.21 Å", "energy_meV_per_magnetic_atom": -0.1}, {"order": "parallel spins", "energy_meV_per_magnetic_atom": 0}, {"order": "spins opposed in 1/3 of the V–V pairs at 4.11 Å, 2/3 at 7.12 Å and 1/6 at 7.21 Å", "energy_meV_per_magnetic_atom": 0.1}, {"order": "the ground state's order (spins opposed in 1/3 of the V–V pairs at 4.11 Å, 2/3 at 7.12 Å and 1/3 at 7.21 Å)", "energy_meV_per_magnetic_atom": 0.2}]}, "structure": {"cell": {"a": 14.176, "b": 8.215, "c": 8.294, "beta": 124.73}, "sites": [["Mg", "2a", 0, 0, 0], ["V", "2b", 0, 0.5, 0], ["V", "4e", 0.25, 0.25, 0], ["I", "4i", 0.2489, 0, 0.2398], ["I", "4i", 0.2538, 0, 0.7624], ["I", "8j", 0.004, 0.2531, 0.7595]], "relaxed_in": "r²SCAN+U+rVV10 (U = 1 eV on V)", "starting_structure": "a guess, made by putting other elements into another crystal's structure, and relaxing or resizing it with learned potentials"}, "ground_state": {"method": "r²SCAN+U+rVV10", "program": "dft", "energy_above_hull_meV_per_atom": 0}, "notes_on_the_results": {"notes": ["The lowest orders lie so close that the rougher and the final runs rank them differently, so the kind of order isn't decided.", "By their coarse meshes of k-points, the list's energies can be several meV off.", "The crystal's structure is within 0.1 Å of space group R-3m.", "Spins are opposed in half of the V1–V2 pairs at 4.10 Å and in none of the V2–V2 pairs at 4.11 Å.", "No state is clearly lower than this one, of those found from 13 collinear starts. The list's distances and energies, per V, are from rougher runs with fewer k-points, on the structure relaxed from parallel spins. With the two compared states relaxed and with the full k-points, this state lies 1.1 meV per V below parallel spins. The order that is lowest in the list has no final run to set against this one, so the pattern of the opposed spins is in doubt. The list leaves out further states, from +2.3 up.", "In its magnetic order, a distortion shifts atoms by up to 0.02 Å, which is averaged out in the structure that is given."]}}